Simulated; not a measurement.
{"formula": "Sr2LaPtO6", "space_group": "P2_1/c", "property": "relaxed structure and formation energy", "method": {"name": "r²SCAN", "program": "our DFT code", "known_error": "On oxides and halides in our tests, it missed measured formation enthalpies by 0.07 eV per atom and volumes by 1% on average. Its competing phases and elements may have used any of our builds. Put on one zero, their energies agreed within 0.13 meV per atom in nine of ten, but about one magnetic run in fifty ended in another state."}, "notes": ["A learned potential took the relaxation's first steps, and DFT finished it. No distortion of lower symmetry was looked for, except any that an order of spins or orbitals brings, so the crystal may be unstable against one.", "The values with spin–orbit coupling rest on a further run, with no atom moved and the spins started along c. All the others leave it out. In our tests on six compounds, our DFT code and VASP differed by 0.01 eV per atom on average in the coupling's effect on the formation energy.", "The hull is built from a list of measured and predicted phases of these elements, in the same method. Most of those were relaxed by a learned potential and then loosely by DFT, which in a few left the potential's cell as it was.", "In our tests the cohesive energies of 22 transition metals missed by 0.4 eV per atom on average, and a compound carries its elements' errors in proportion.", "A label such as O1 counts that element's sites, in the structure's order.", "The formation energy is relative to fcc Sr (ferromagnetic in r²SCAN, unlike the real metal; the moments lower that metal by about 8 meV per Sr atom), double hcp La, fcc Pt and O₂ molecules.", "Our list of phases has no other structure of this formula, so none was compared.", "Without a U, r²SCAN can turn an insulating oxide or halide with moments into a metal.", "The magnetic orders were compared without spin–orbit coupling, which is strong on Pt, and can change which is lowest.", "r²SCAN can give a metal moments that are too large, or that the real one lacks, and can choose the wrong order."], "caution": "Some of these results are doubtful; see the notes after them.", "values": {"formation_energy_eV_per_atom": -2.393, "energy_above_hull_meV_per_atom": 41, "cohesive_energy_eV_per_atom": 5.42, "band_gap_eV": 0.0, "states_at_fermi_level_per_eV_per_atom": 0.36, "unenhanced_sommerfeld_coefficient_mJ_per_K2_per_mol_of_atoms": 0.85, "density_g_per_cm3": 6.79, "volume_Å3_per_atom": 14.8, "magnetic_order": "ferromagnetic", "kind_of_order_is_decided_in_this_method": true, "net_moment_μB_per_formula_unit": 1.0, "formation_energy_with_spin_orbit_eV_per_atom": -2.415, "band_gap_with_spin_orbit_eV": 0.0, "states_at_fermi_level_with_spin_orbit_per_eV_per_atom": 0.5, "dimensions_of_bonding": 3, "is_polar": false, "nearest_neighbours_Å": {"Pt–O": 1.97, "La–O": 2.33, "Sr–O": 2.54}, "neighbours": {"Sr": "8 O at 2.54 to 3.07 Å [2 more O at 3.43 to 3.52 Å]", "La": "6 O (2 at 2.33, 2 at 2.36 and 2 at 2.38 Å) [LaO₆ octahedron, angles 87 to 93°]", "Pt": "6 O (2 at 1.97, 2 at 1.98 and 2 at 2.01 Å) [PtO₆ octahedron]", "O1": "1 Pt at 1.97 Å, 1 La at 2.36 Å and 2 Sr at 2.56 and 2.64 Å", "O2": "1 Pt at 2.01 Å, 1 La at 2.33 Å and 3 Sr (1 at 2.54, 1 at 2.73 and 1 at 3.07 Å)", "O3": "1 Pt at 1.98 Å, 1 La at 2.38 Å and 3 Sr (1 at 2.55, 1 at 2.73 and 1 at 2.99 Å)"}, "shortest_distances_of_other_pairs_Å": {"Sr–Pt": 3.43, "Sr–La": 3.45}, "lowest_mixture_of_other_formulas": [{"formula": "Sr4PtO6", "space_group": "R-3c", "share_of_atoms": 0.5, "formation_energy_eV_per_atom": -2.488, "structure_is_from": "the Materials Project"}, {"formula": "La3Pt3O11", "space_group": "Pn-3", "share_of_atoms": 0.309, "formation_energy_eV_per_atom": -2.091, "structure_is_from": "the Materials Project"}, {"formula": "La2O2(O2)", "space_group": "C2/m", "share_of_atoms": 0.136, "formation_energy_eV_per_atom": -3.141, "structure_is_by_analogy": true}, {"formula": "SrO2", "space_group": "C2/c", "share_of_atoms": 0.054, "formation_energy_eV_per_atom": -2.097, "structure_is_from": "OQMD"}], "energy_above_that_mixture_meV_per_atom": 41}, "structure": {"cell": {"a": 5.9, "b": 6.006, "c": 10.135, "beta": 124.49}, "sites": [["Sr", "4e", 0.2683, 0.0459, 0.7514], ["La", "2a", 0, 0, 0], ["Pt", "2d", 0.5, 0, 0.5], ["O", "4e", 0.1827, 0.0294, 0.2752], ["O", "4e", 0.2816, 0.6951, 0.0496], ["O", "4e", 0.3689, 0.2333, 0.0537]], "relaxed_in": "r²SCAN", "before_relaxation": {"source": "a calculated one from the Alexandria database", "space_group": "P2_1/c", "cell": {"a": 5.933, "b": 6.056, "c": 10.235, "beta": 124.43}, "sites": [["Sr", "4e", 0.2659, 0.0464, 0.7512], ["La", "2a", 0, 0, 0], ["Pt", "2d", 0.5, 0, 0.5], ["O", "4e", 0.1808, 0.0307, 0.2722], ["O", "4e", 0.2775, 0.6926, 0.0478], ["O", "4e", 0.3667, 0.2289, 0.0519]]}}, "notes_on_the_results": {"notes": ["The states at the Fermi level are averaged over about 0.1 eV. Its bands overlap so little that this average may be what gives it most of them, so they and the Sommerfeld coefficient are only rough.", "Through its 8 O, Sr shares faces with 1 La and 1 Pt, edges with 4 Sr, 2 La and 2 Pt, and corners with 6 Sr, 1 La and 1 Pt. Through its 6 O, La shares faces with 2 Sr, edges with 4 Sr, and corners with 2 Sr and 6 Pt. Through its 6 O, Pt shares faces with 2 Sr, edges with 4 Sr, and corners with 2 Sr and 6 La.", "The SrO₂ in the mixture lies 9 meV per atom below a measured form, which is in space group I4/mmm (COD 1010114).", "Any gap is under 0.05 eV, as the valence and conduction bands touch or nearly do.", "Spin–orbit coupling takes its largest spin moment from 0.35 to 0.21 μB."]}, "run_times": {"relaxation_and_ground_state": ["The learned potential PET-MAD, first guess at the structure, which DFT may not use (20 atoms): 9 s on 4 vCPUs (Intel Xeon).", "Our DFT code, r²SCAN single point (20 atoms, 36 k-points, spin-polarised): 22 s on 4 vCPUs (AMD EPYC).", "Our DFT code, r²SCAN single point, 17 runs: from 8 s (20 atoms, 96 k-points, light settings) to 3.5 min (80 atoms, 96 k-points, spin-polarised) on 16 vCPUs (AMD EPYC), summing to 13 min.", "Our DFT code, r²SCAN relaxation, 3 runs (spin-polarised): from 54 s (20 atoms, 140 k-points, 8 steps) to 5.1 min (80 atoms, 40 k-points, 5 steps) on 16 vCPUs (AMD EPYC), summing to 8.2 min.", "Our DFT code, r²SCAN single point with band energies, 4 runs (20 atoms, 384 k-points, spin-polarised): from 45 s (bands at 6 k-points) to 73 s (bands at 251 k-points) on 16 vCPUs (AMD EPYC), summing to 3.6 min.", "Our DFT code, r²SCAN single point with density of states (20 atoms, 64 k-points, 512-point k-mesh for the density of states, spin-polarised): 48 s on 16 vCPUs (AMD EPYC).", "Our DFT code, r²SCAN+SOC single point with density of states (20 atoms, 64 k-points, 512-point k-mesh for the density of states): 6.2 min on 16 vCPUs (AMD EPYC).", "Together these used 8.6 vCPU-hours."]}}